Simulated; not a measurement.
{"property": "charge levels of a point defect", "host": "silicon", "formula": "Si", "space_group": "Fd-3m", "defect": "an interstitial Cl", "symbol": "Cl_i", "method": "The defects' values and the gaps are calculated by DFT, and not measured. The main ones are the hybrid HSE06's, with r²SCAN's beside them where those were obtained. The program is the DFT code, a plane-wave PAW code, at 420 eV, with one mean-value k-point in each supercell. In every functional the cell is held at r²SCAN's lattice, and the host's sites and the distances between them are r²SCAN's. At each charge r²SCAN relaxed many starts in the small cell (sites, bonds made or broken, spins and random moves), and the best of those in the main cell. HSE06 then relaxed the best few at the charges that might be stable, with further starts where a carrier might settle on one atom. In the main cell the lowest states' energies add r²SCAN's change from that k-point to a 2×2×2 mesh. Charged cells have Kumagai and Oba's correction (Phys. Rev. B 89, 195205), by our own code, with the static permittivity. Band edges are the perfect crystal's in the same functional, a hybrid's from a coarse mesh plus r²SCAN's change to a fine one, and they aren't shifted to the measured gap. As a check of the size, r²SCAN's lowest structures were relaxed again in the large cell. There is no spin–orbit coupling, dispersion term or vibrational energy. Each run's spin is collinear and fixed. Open shells with no net spin were tried only on dangling bonds in a covalent crystal, or where some moments had turned over by themselves. Holes on separate anions were mostly tried only with parallel spins, so their net spin is undecided.", "known_error": "Against 60 measured levels of pairs, most of them in Si and none a deep one in an oxide, this method's HSE06 missed by 0.09 eV on average and by at most 0.42, so close levels or spins may be in the wrong order, and 14 of the 60 came out metastable or at or beyond a band's edge. Against 18 measured binding energies HSE06 missed by 0.21 eV on average and by at most 0.74, nearly always binding too strongly. Other functionals' values weren't checked against measurements. Levels in wide-gap oxides and nitrides are probably less sure, since they move with the share of exact exchange. The large cell moved about 95% of r²SCAN's levels and bindings by 0.09 eV or less, though it tends to move a layered host's further. Searching 61 defects again, with three times the random moves, found a lower state in HSE06 for 5 of them, by 0.2 to 0.5 eV, and at 7 of 183 stable charges.", "definitions": "Each charge has the lowest sites, shape and spin that were found for it, so a level may join states on unlike sites. Levels are thermodynamic. Stable charges, structures and unlabelled values are HSE06's. A level at or just beyond an edge is of a localised state, and may lie inside the real gap, above all where HSE06's is too narrow. Another functional's values are for the same charges, from its own valence band, and may lie outside its own gap. They're left out where no such state was obtained in it, or its lowest isn't counted. A state isn't counted if a carrier has over 30% of its weight spread on the far half of the atoms, so shallow, hydrogen-like levels are missing, and such a donor or acceptor shows as charged across the gap. Nor is one in which the host breaks down at an extreme charge, by joining its anions with more holes than the parts bring or by further atoms leaving their sites, though most that have a milder charge's shape do count, as do most pairs with v_O at +2. Such states weren't searched in full. A state's energy is its cell's less the perfect cell's, with its electrons exchanged at the valence band's top and no reservoir for its atoms. Its nearest atoms are in Å from its middle. An atom's moment is the spin in its share of the cell, which can be a neighbour's dangling bond's. A small v is a vacancy.", "notes_with_values_in_HSE06_unless_they_name_another_method": [], "band_gap_eV": {"HSE06": 1.14, "r2SCAN": 0.77}, "stable_charges_in_HSE06": [1, 0], "charge_transition_levels": [{"transition": "(+1/0)", "above_valence_band_eV": {"HSE06": 1.07}, "below_conduction_band_in_HSE06_eV": 0.07}], "states": [{"method": "HSE06, with r²SCAN's change to the finer mesh in its energy", "charge": 1, "stable_for_fermi_levels_eV": [0.0, 1.07], "net_spin_μB": 0, "structure": "One Cl lies between the sites, with 2 Si at 2.14 Å. Of the host's other atoms, these have drawn apart: Si–Si from 2.36 to 3.95 Å.", "energy_eV": {"HSE06": -1078.581}, "of_which_Kumagai_Oba_correction_eV": 0.157, "nearest_atoms": ["Cl 0.00 0.00 0.00", "Si 1.71 -1.17 -0.53", "Si -0.56 1.13 1.73", "Si -1.70 2.25 -0.02", "Si -0.05 -2.29 -1.67", "Si -1.45 -0.72 -2.81", "Si -2.83 0.68 -1.43", "Si 2.76 0.63 -1.59", "Si -1.61 -0.67 2.78"]}, {"method": "HSE06, with r²SCAN's change to the finer mesh in its energy", "charge": 0, "stable_for_fermi_levels_eV": [1.07, 1.14], "net_spin_μB": 1, "structure": "One Cl lies between the sites, with 2 Si at 2.16 to 2.17 Å. Of the host's other atoms, these have drawn apart: Si–Si from 2.36 to 4.03 Å. No atom near it has a moment of 0.1 μB.", "energy_eV": {"HSE06": -1077.512}, "of_which_Kumagai_Oba_correction_eV": 0, "nearest_atoms": ["Cl 0.00 0.00 0.00", "Si 1.71 -1.20 -0.57", "Si -0.60 1.16 1.73", "Si -1.72 2.23 -0.06", "Si -0.08 -2.27 -1.69", "Si 2.74 0.63 -1.60", "Si -1.47 -0.72 -2.83", "Si -1.62 -0.68 2.76", "Si -2.86 0.68 -1.45"]}, {"method": "HSE06", "charge": -1, "stable_for_fermi_levels_eV": null, "net_spin_μB": 0, "structure": "One Si lies between the sites, with 4 Si at 2.27 to 2.35 Å. One Si lies between the sites, with 3 Si at 2.30 to 2.32 Å and 1 Cl at 2.95 Å. One Si lies between the sites, with 4 Si at 2.27 to 2.46 Å. One Cl lies between the sites, with 1 Si at 2.08 Å. A 4-fold site of Si is empty, 1.00 Å from the Si, 6.94 Å from the Si and 1.87 Å from the Si. A 4-fold site of Si is empty, 5.29 Å from the Si, 1.07 Å from the Si and 5.06 Å from the Si. A 4-fold site of Si is empty, 2.20 Å from the Si, 4.77 Å from the Si and 1.25 Å from the Si.", "energy_eV": {"HSE06": -1075.772}, "of_which_Kumagai_Oba_correction_eV": 0.032}], "search": {"charges_tried": [-3, -2, -1, 0, 1, 2, 3], "r2SCAN_relaxations_in_the_small_cell": 406, "r2SCAN_relaxations_in_the_main_cell": 19, "HSE06_relaxations": 4}, "host_crystal": {"lattice": "relaxed in r²SCAN", "primitive_cell_Å": ["0.0000 2.7221 -2.7221", "-2.7221 -2.7221 0.0000", "0.0000 2.7221 2.7221"], "atoms_Å": ["Si -2.0415 0.6805 -2.0416", "Si -0.6805 2.0416 2.0416"], "static_permittivity_in_r2SCAN_xx_yy_zz": [11.7, 11.7, 11.7], "supercells": {"small": {"atoms": 64, "nearest_image_Å": 10.9}, "main": {"atoms": 216, "nearest_image_Å": 16.3, "matrix": [[-3, -6, -3], [-3, 0, 3], [-3, 0, -3]], "k_point": [0.23, -0.23, -0.25]}, "large": {"atoms": 512, "nearest_image_Å": 21.8}}}, "run_times": ["search of many r²SCAN relaxations, four at a time, in the small cell, 7 runs (65 atoms): 422 to 1,407 s each on 16 vCPUs (AMD EPYC).", "r²SCAN relaxation, in the main cell, 20 runs: 70 to 455 s each on 8 vCPUs (AMD EPYC).", "HSE06 band edges, in the primitive cell (2 atoms): 7 s on 32 vCPUs (AMD EPYC).", "r²SCAN band edges, in the primitive cell, 2 runs (2 atoms): 6 to 14 s each on 32 vCPUs (AMD EPYC).", "HSE06 relaxation, in the main cell, 5 runs: 7 to 16 s each on one H100.", "r²SCAN single point, in the main cell on 2×2×2 k-points, 7 runs: 87 to 253 s each on 16 vCPUs (AMD EPYC).", "r²SCAN single point, in the main cell, 3 runs: 59 to 141 s each on 8 vCPUs (AMD EPYC).", "r²SCAN relaxation, in the large cell: 113 s on 32 vCPUs (AMD EPYC).", "r²SCAN relaxation, in the large cell, 3 runs: 10 to 16 s each on one H100."]}